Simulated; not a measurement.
{"formula": "LaMgPdSi2", "space_group": "I-4m2", "property": "orbital make-up of the electronic states", "method": {"name": "r²SCAN, with Löwdin's projections of the states", "program": "our DFT code", "known_error": "In our tests on 61 crystals, our DFT code and VASP agreed within 0.05 eV on a centre and 1 point on a share nine times in ten, but another choice of orbitals often changes a share by 10 to 60% of itself, and typically moves a centre by 0.1 eV, or by 0.3 for an early metal's d and 0.7 for a metal's p."}, "notes": ["Our DFT code projects the states on free atoms' orbitals, made orthogonal by Löwdin's method, and our own script averages over energy, so counts and shares are approximate.", "A shell's centre is the mean energy of the middle 80% of its filled states, over all its element's atoms, and its marks are the means around their 10% and 90% points. Its count includes its share of the bonds, so a formally empty shell has one too.", "Energies are from the Fermi level, and states are counted down to −12 eV, or −17 for La 5d and Si 3p. A shell may have gaps between its marks, so its centre is a mean and needn't be a level. Weight in a distant band can pull a mark far out, and the centre too.", "Densities of states are of both spins, and are converged to about 5%, except beside narrow peaks and in dips. Those at the Fermi level are averaged over about 0.1 eV, so beside a steep edge they take in its tail.", "The rest of the states lies in shells that aren't named, such as most elements' outer s, or in no orbital, as between the atoms. Most metals' empty p shells aren't projected on, so their neighbours' counts and shares take in part of that weight.", "The d shell of La is wide enough to take in part of the neighbours' states, so its weight in the filled states and at the Fermi level can be too high.", "The f shell of La is empty in the free atom, so its count is mixed in from other states, and its weight in the filled states and at the Fermi level depends much on the projection."], "structure": {"cell": {"a": 4.223, "c": 10.841}, "sites": [["La", "2a", 0, 0, 0], ["Mg", "2c", 0, 0.5, 0.25], ["Pd", "2d", 0, 0.5, 0.75], ["Si", "4e", 0, 0, 0.3902]], "relaxed_in": "r²SCAN", "starting_structure": "a calculated one from the Open Quantum Materials Database"}, "values": {"filled_shells": {"La 5d": {"electrons_per_atom": 2.3, "centre_eV": -2.52, "lower_mark_eV": -7.6, "upper_mark_eV": -0.5}, "La 4f": {"electrons_per_atom": 0.2, "centre_eV": -1.89, "lower_mark_eV": -5.3, "upper_mark_eV": -0.3}, "Pd 4d": {"electrons_per_atom": 9.3, "centre_eV": -3.45, "lower_mark_eV": -4.6, "upper_mark_eV": -1.8}, "Si 3p": {"electrons_per_atom": 3.2, "centre_eV": -2.9, "lower_mark_eV": -6.0, "upper_mark_eV": -0.9}}, "states_at_the_fermi_level_per_eV_per_atom": 0.25, "mean_states_per_eV_per_atom_in_ranges_from_the_fermi_level": {"−1.5 to 0 eV": 0.48, "−0.3 to 0 eV": 0.28, "0 to 0.3 eV": 0.22, "0 to 1.5 eV": 0.33}, "shares_at_the_fermi_level_percent": {"Si 3p": 38, "La 5d": 33, "Pd 4d": 12, "La 4f": 5, "the rest": 12}, "states_at_the_fermi_level_per_eV_per_atom_of_its_element": {"La 5d": 0.42, "La 4f": 0.063, "Pd 4d": 0.15, "Si 3p": 0.24}}, "ground_state": {"method": "r²SCAN", "program": "our DFT code", "energy_above_hull_meV_per_atom": 0, "magnetic_order": "none"}, "notes_on_the_results": {"notes": ["Within 1.5 eV of the Fermi level the density of states, per eV and atom and averaged over about 0.1 eV, is highest (1.15) at the lower end of that range. Within 1.5 eV of the Fermi level it is lowest (0.18) at +0.35 eV."]}, "run_times": {"this_property": ["Our DFT code, r²SCAN single point with density of states (5 atoms, 9×9×9 k-mesh, 17×17×17 k-mesh for the density of states): 46 s on 4 vCPUs (AMD EPYC)."]}}